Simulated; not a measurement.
{"formula": "Y3NiPd", "space_group": "C2/m", "property": "Bader charges", "method": {"name": "r²SCAN, with Bader's analysis of the density", "program": "our DFT code", "known_error": "In our tests on over 100 crystals, our DFT code's and VASP's mean charges of an element differed by 0.01 e in the median, and by about 0.3 e at most, in perchlorates, where our DFT code's match a calculation with all the electrons."}, "notes": ["Sites are numbered by element in the order of the structure's list, and are given only where an element's atoms differ by 0.05 e or more.", "A Bader charge is not an oxidation state: in a salt it's usually smaller, and in an alloy it also counts how the atoms share the space.", "Our own script averages the atoms' charges, and gives any maximum of the density on a bond between two like atoms of a non-metal or metalloid to those atoms.", "Electrons between the atoms, as in an electride, count as an atom's unless the density has a maximum there."], "values": {"mean_charges_e": {"Y": 1.32, "Ni": -1.96, "Pd": -1.99}, "charges_of_unlike_sites_e": {"Y1": 1.05, "Y2": 1.5, "Y3": 1.41}, "mean_basin_volumes_Å3": {"Y": 19.6, "Ni": 27.7, "Pd": 32.2}}, "structure": {"cell": {"a": 10.138, "b": 6.454, "c": 7.891, "beta": 113.08}, "sites": [["Y", "4i", 0.0093, 0, 0.2334], ["Y", "4i", 0.3025, 0, 0.6606], ["Y", "4i", 0.3173, 0, 0.1496], ["Ni", "4g", 0, 0.3138, 0], ["Pd", "4h", 0, 0.2861, 0.5]], "relaxed_in": "r²SCAN", "starting_structure": "a calculated one from the Alexandria database"}, "ground_state": {"method": "r²SCAN", "program": "our DFT code", "energy_above_hull_meV_per_atom": 73, "magnetic_order": "none"}, "run_times": {"this_property": ["Our DFT code, r²SCAN single point with Bader charges (10 atoms, 384 k-points): 19 s on 16 vCPUs (AMD EPYC)."]}}